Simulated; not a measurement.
{"formula": "SrPb2Se3", "space_group": "Immm", "property": "band gap", "method": {"name": "HSE06, without phonons or spin–orbit coupling, but for the values that name the coupling", "program": "dft", "known_error": "In our tests on 56 compounds of Tl, Pb or Bi, HSE06 without spin–orbit coupling missed the measured gap by 0.5 eV on average, and was usually too wide."}, "notes": ["HSE06's band edges were sought on its k-mesh, at points where the ground state's bands lie at or near their edges, and where its own levels pointed to a narrower gap. So a place that symmetry doesn't fix is usually taken from those bands, and is only rough.", "The change that spin–orbit coupling makes to the gap is from HSE06 made self-consistent with it.", "In our tests on 16 gaps under 4 eV, HSE06 with the coupling was 0.2 eV narrower than measured on average, and it can be 1 eV narrower in an ionic crystal.", "Coordinates of k are in the reciprocal axes of the conventional cell."], "values": {"band_gap_eV": 1.79, "gap_type": "indirect", "valence_top_at": "near k = (0, 0.57, 0.01)", "conduction_bottom_at": "zone-boundary point k = (0.5, 0.5, 0)", "least_direct_gap_eV": 1.91, "least_direct_gap_at": "near k = (0, 0.58, 0.06)", "band_gap_with_spin_orbit_eV": 1.11, "gap_type_with_spin_orbit": "direct, or nearly so", "least_direct_gap_with_spin_orbit_eV": 1.11}, "structure": {"cell": {"a": 4.371, "b": 6.17, "c": 13.135}, "sites": [["Sr", "2a", 0, 0, 0], ["Pb", "4i", 0, 0, 0.3334], ["Se", "2d", 0.5, 0, 0.5], ["Se", "4j", 0.5, 0, 0.1675]], "relaxed_in": "r²SCAN+rVV10", "starting_structure": "a calculated one from the Alexandria database"}, "ground_state": {"method": "r²SCAN+rVV10", "program": "dft", "energy_above_hull_meV_per_atom": 10, "band_gap_eV": 1.58, "band_gap_with_spin_orbit_eV": 0.91, "magnetic_order": "none"}, "run_times": {"this_property": ["HSE06 single point with band energies, 2 runs (6 atoms): 7 s (48 k-points, bands at 7 k-points) and 9 s (32 k-points, bands at 2 k-points) on 16 vCPUs.", "HSE06+SOC single point with band energies (6 atoms, 32 k-points, bands at 2 k-points): 31 s on 16 vCPUs (AMD EPYC).", "Together these used 13 vCPU-minutes."]}}